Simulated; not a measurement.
{"series": "Ions by the loss of I from MoIₙ, in the gas", "what_changes": "the number of I ligands, n", "about": "These values are gathered from the members' own records, and the series may have further members that aren't given here. A pair of members is compared in the methods that have both. The methods disagree on it if two put it in opposite orders, each by more than any stated margin, and it's otherwise too close to tell if one is within that margin. Signs are counted likewise. A percentage is null where the mean size is within the margin. Agreement between methods doesn't show that they're right.", "quantities": [{"quantity": "the threshold at 0 K of dissociative attachment, with the electron on what is lost, in eV", "methods_and_checks": ["A threshold is the least energy that an electron has to bring for the parts at rest, with no barrier or resonance calculated, and a negative one means that the step gives out energy. Single points in PySCF, in a triple-zeta basis with diffuse functions (quadruple zeta for CCSD(T)), on ωB97X-D3(BJ) structures, with a shared spin–orbit shift and, unless the value is vertical, zero-point energy. A member may never have been made. Each ion has the lowest form that any start reached. Other isomers weren't searched for, and may lie lower. Thresholds of attachment aren't checked against measurements."], "members": [{"member": "e⁻ + MoI → Mo + I⁻", "ωB97M-V": -0.35, "PBE0-D3(BJ)": -0.37, "r²SCAN-D4": -0.46, "B2GP-PLYP-D3(BJ)": -0.18, "CCSD(T)": -0.41}, {"member": "e⁻ + MoI2 → MoI + I⁻", "ωB97M-V": -0.47, "PBE0-D3(BJ)": -0.39, "r²SCAN-D4": -0.38, "B2GP-PLYP-D3(BJ)": -0.25, "CCSD(T)": -0.4}, {"member": "e⁻ + MoI3 → MoI2 + I⁻", "ωB97M-V": -0.53, "PBE0-D3(BJ)": -0.36, "r²SCAN-D4": -0.34, "B2GP-PLYP-D3(BJ)": -0.12, "CCSD(T)": -0.38}, {"member": "e⁻ + MoI4 → MoI3 + I⁻", "ωB97M-V": -0.9, "PBE0-D3(BJ)": -0.63, "r²SCAN-D4": -0.53, "B2GP-PLYP-D3(BJ)": -0.26, "CCSD(T)": -0.7}, {"member": "e⁻ + MoI5 → MoI4 + I⁻", "ωB97M-V": -2.56, "PBE0-D3(BJ)": -2.23, "r²SCAN-D4": -2.3, "B2GP-PLYP-D3(BJ)": -1.76, "CCSD(T)": -2.3}], "agreement": {"margin": 0.05, "all methods": {"on_each_member's_sign": {"agree": 5, "disagree": 0}, "on_each_pair's_order": {"agree": 6, "disagree": 3, "too_close_to_tell": 1}}, "PBE0-D3(BJ) against ωB97M-V": {"on_each_member's_sign": {"agree": 5, "disagree": 0}, "on_each_pair's_order": {"agree": 7, "disagree": 0, "too_close_to_tell": 3}, "mean_difference": 0.166, "mean_absolute_difference_as_percent_of_the_mean_size": 18.1, "mean_absolute_difference_in_changes_between_members_as_percent_of_their_mean_size": 18.4}, "r²SCAN-D4 against ωB97M-V": {"on_each_member's_sign": {"agree": 5, "disagree": 0}, "on_each_pair's_order": {"agree": 7, "disagree": 2, "too_close_to_tell": 1}, "mean_difference": 0.16, "mean_absolute_difference_as_percent_of_the_mean_size": 21.2, "mean_absolute_difference_in_changes_between_members_as_percent_of_their_mean_size": 23.3}, "B2GP-PLYP-D3(BJ) against ωB97M-V": {"on_each_member's_sign": {"agree": 5, "disagree": 0}, "on_each_pair's_order": {"agree": 7, "disagree": 2, "too_close_to_tell": 1}, "mean_difference": 0.448, "mean_absolute_difference_as_percent_of_the_mean_size": 46.6, "mean_absolute_difference_in_changes_between_members_as_percent_of_their_mean_size": 34.6}, "CCSD(T) against ωB97M-V": {"on_each_member's_sign": {"agree": 5, "disagree": 0}, "on_each_pair's_order": {"agree": 7, "disagree": 0, "too_close_to_tell": 3}, "mean_difference": 0.124, "mean_absolute_difference_as_percent_of_the_mean_size": 15.4, "mean_absolute_difference_in_changes_between_members_as_percent_of_their_mean_size": 15.9}}}, {"quantity": "the threshold at 0 K of dissociative ionisation, in eV", "methods_and_checks": ["A threshold is the least energy that an electron has to bring for the parts at rest, with no barrier or resonance calculated, and a negative one means that the step gives out energy. Single points in PySCF, in a triple-zeta basis with diffuse functions (quadruple zeta for CCSD(T)), on ωB97X-D3(BJ) structures, with a shared spin–orbit shift and, unless the value is vertical, zero-point energy. A member may never have been made. Each ion has the lowest form that any start reached. Other isomers weren't searched for, and may lie lower. The check that follows covers only the members that are marked as within it. On 16 measured thresholds of dissociative ionisation (of halomethanes, three hydrides and three carbonyls), ωB97M-V is off by a mean of 0.25 eV (2.1%), which passes the limit of 3% that was set beforehand, as do its trends."], "members": [{"member": "e⁻ + MoI → Mo⁺ + I + 2 e⁻", "note": "The spin–orbit shift, which is only rough for a transition metal's ions, is 0.28 eV for this value.", "ωB97M-V": 9.49, "PBE0-D3(BJ)": 9.79, "r²SCAN-D4": 10.02, "B2GP-PLYP-D3(BJ)": 9.71, "CCSD(T)": 9.61}, {"member": "e⁻ + MoI2 → MoI⁺ + I + 2 e⁻", "note": "The spin–orbit shift, which is only rough for a transition metal's ions, is 0.47 eV for this value.", "ωB97M-V": 10.31, "PBE0-D3(BJ)": 10.41, "r²SCAN-D4": 10.45, "B2GP-PLYP-D3(BJ)": 10.42, "CCSD(T)": 10.32}, {"member": "e⁻ + MoI3 → MoI2⁺ + I + 2 e⁻", "note": "The spin–orbit shift, which is only rough for a transition metal's ions, is 0.35 eV for this value.", "ωB97M-V": 10.71, "PBE0-D3(BJ)": 10.73, "r²SCAN-D4": 10.66, "B2GP-PLYP-D3(BJ)": 10.73, "CCSD(T)": 10.62}, {"member": "e⁻ + MoI4 → MoI3⁺ + I + 2 e⁻", "note": "The spin–orbit shift, which is only rough for a transition metal's ions, is 0.34 eV for this value.", "ωB97M-V": 10.51, "PBE0-D3(BJ)": 10.56, "r²SCAN-D4": 10.52, "B2GP-PLYP-D3(BJ)": 10.58, "CCSD(T)": 10.39}, {"member": "e⁻ + MoI5 → MoI4⁺ + I + 2 e⁻", "ωB97M-V": 8.58, "PBE0-D3(BJ)": 8.66, "r²SCAN-D4": 8.49, "B2GP-PLYP-D3(BJ)": 8.62, "CCSD(T)": 8.48}], "agreement": {"margin": 0.05, "all methods": {"on_each_member's_sign": {"agree": 5, "disagree": 0}, "on_each_pair's_order": {"agree": 10, "disagree": 0}}, "PBE0-D3(BJ) against ωB97M-V": {"on_each_member's_sign": {"agree": 5, "disagree": 0}, "on_each_pair's_order": {"agree": 10, "disagree": 0}, "mean_difference": 0.11, "mean_absolute_difference_as_percent_of_the_mean_size": 1.1, "mean_absolute_difference_in_changes_between_members_as_percent_of_their_mean_size": 11.6}, "r²SCAN-D4 against ωB97M-V": {"on_each_member's_sign": {"agree": 5, "disagree": 0}, "on_each_pair's_order": {"agree": 10, "disagree": 0}, "mean_difference": 0.108, "mean_absolute_difference_as_percent_of_the_mean_size": 1.7, "mean_absolute_difference_in_changes_between_members_as_percent_of_their_mean_size": 27.1}, "B2GP-PLYP-D3(BJ) against ωB97M-V": {"on_each_member's_sign": {"agree": 5, "disagree": 0}, "on_each_pair's_order": {"agree": 10, "disagree": 0}, "mean_difference": 0.092, "mean_absolute_difference_as_percent_of_the_mean_size": 0.9, "mean_absolute_difference_in_changes_between_members_as_percent_of_their_mean_size": 8.9}, "CCSD(T) against ωB97M-V": {"on_each_member's_sign": {"agree": 5, "disagree": 0}, "on_each_pair's_order": {"agree": 10, "disagree": 0}, "mean_difference": -0.036, "mean_absolute_difference_as_percent_of_the_mean_size": 0.9, "mean_absolute_difference_in_changes_between_members_as_percent_of_their_mean_size": 11.2}}}, {"quantity": "the threshold at 0 K of dissociative attachment, with the electron on what remains, in eV", "methods_and_checks": ["A threshold is the least energy that an electron has to bring for the parts at rest, with no barrier or resonance calculated, and a negative one means that the step gives out energy. Single points in PySCF, in a triple-zeta basis with diffuse functions (quadruple zeta for CCSD(T)), on ωB97X-D3(BJ) structures, with a shared spin–orbit shift and, unless the value is vertical, zero-point energy. A member may never have been made. Each ion has the lowest form that any start reached. Other isomers weren't searched for, and may lie lower. Thresholds of attachment aren't checked against measurements."], "members": [{"member": "e⁻ + MoI → Mo⁻ + I", "note": "The spin–orbit shift, which is only rough for a transition metal's ions, is 0.28 eV for this value.", "ωB97M-V": 1.96, "PBE0-D3(BJ)": 2.25, "r²SCAN-D4": 2.22, "B2GP-PLYP-D3(BJ)": 2.17, "CCSD(T)": 1.83}, {"member": "e⁻ + MoI2 → MoI⁻ + I", "ωB97M-V": 1.07, "PBE0-D3(BJ)": 1.17, "r²SCAN-D4": 1.17, "B2GP-PLYP-D3(BJ)": 1.34, "CCSD(T)": 1.05}, {"member": "e⁻ + MoI3 → MoI2⁻ + I", "ωB97M-V": -0.51, "PBE0-D3(BJ)": -0.25, "r²SCAN-D4": -0.13, "B2GP-PLYP-D3(BJ)": -0.01, "CCSD(T)": -0.36}, {"member": "e⁻ + MoI4 → MoI3⁻ + I", "note": "ωB97M-V is 0.40 eV from CCSD(T) for this value, so the main value is unsure. CCSD(T) is unsure, since its triples move it by 0.76 eV for this value.", "ωB97M-V": -1.13, "PBE0-D3(BJ)": -0.6, "r²SCAN-D4": -0.34, "B2GP-PLYP-D3(BJ)": -0.15, "CCSD(T)": -0.74}, {"member": "e⁻ + MoI5 → MoI4⁻ + I", "note": "ωB97M-V is 0.55 eV from CCSD(T) for this value, so the main value is unsure. CCSD(T) is unsure, since its triples move it by 0.92 eV for this value.", "ωB97M-V": -2.92, "PBE0-D3(BJ)": -2.24, "r²SCAN-D4": -2.09, "B2GP-PLYP-D3(BJ)": -1.55, "CCSD(T)": -2.37}], "agreement": {"margin": 0.05, "all methods": {"on_each_member's_sign": {"agree": 4, "disagree": 0, "too_close_to_tell": 1}, "on_each_pair's_order": {"agree": 10, "disagree": 0}}, "PBE0-D3(BJ) against ωB97M-V": {"on_each_member's_sign": {"agree": 5, "disagree": 0}, "on_each_pair's_order": {"agree": 10, "disagree": 0}, "mean_difference": 0.372, "mean_absolute_difference_as_percent_of_the_mean_size": 24.5, "mean_absolute_difference_in_changes_between_members_as_percent_of_their_mean_size": 12.0}, "r²SCAN-D4 against ωB97M-V": {"on_each_member's_sign": {"agree": 5, "disagree": 0}, "on_each_pair's_order": {"agree": 10, "disagree": 0}, "mean_difference": 0.472, "mean_absolute_difference_as_percent_of_the_mean_size": 31.1, "mean_absolute_difference_in_changes_between_members_as_percent_of_their_mean_size": 16.6}, "B2GP-PLYP-D3(BJ) against ωB97M-V": {"on_each_member's_sign": {"agree": 4, "disagree": 0, "too_close_to_tell": 1}, "on_each_pair's_order": {"agree": 10, "disagree": 0}, "mean_difference": 0.666, "mean_absolute_difference_as_percent_of_the_mean_size": 43.9, "mean_absolute_difference_in_changes_between_members_as_percent_of_their_mean_size": 25.3}, "CCSD(T) against ωB97M-V": {"on_each_member's_sign": {"agree": 5, "disagree": 0}, "on_each_pair's_order": {"agree": 10, "disagree": 0}, "mean_difference": 0.188, "mean_absolute_difference_as_percent_of_the_mean_size": 16.3, "mean_absolute_difference_in_changes_between_members_as_percent_of_their_mean_size": 14.8}}}]}